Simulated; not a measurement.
{"formula": "Mn3Pd4Ga", "space_group": "I4/mmm", "property": "relaxed structure and formation energy", "method": {"name": "r²SCAN", "program": "dft", "known_error": "On magnetic metals in our tests, it missed measured formation enthalpies by 0.08 eV per atom and volumes by 2% on average. Its competing phases and elements may have used any of our builds. Put on one zero, their energies agreed within 0.13 meV per atom in nine of ten, but about one magnetic run in fifty ended in another state."}, "notes": ["A learned potential took the relaxation's first steps, and DFT finished it. No distortion of lower symmetry was looked for, except any that an order of spins or orbitals brings, so the crystal may be unstable against one.", "The hull is built from a list of measured and predicted phases of these elements, in the same method. Most of those were relaxed by a learned potential and then loosely by DFT, which in a few left the potential's cell as it was.", "In our tests the cohesive energies of 22 transition metals missed by 0.4 eV per atom on average, and a compound carries its elements' errors in proportion.", "The states at the Fermi level are averaged over about 0.1 eV.", "A label such as Mn1 counts that element's sites, in the structure's order.", "Our list of phases has no other structure of this formula, so none was compared.", "r²SCAN can give a metal moments that are too large, or that the real one lacks, and can choose the wrong order.", "r²SCAN's large moments on Mn made several metals' volumes over 5% too large in our tests."], "caution": "Some of these results are doubtful; see the notes after them.", "structure": {"cell": {"a": 4.037, "c": 14.44}, "sites": [["Mn", "2a", 0, 0, 0], ["Mn", "4e", 0, 0, 0.2504], ["Pd", "8g", 0, 0.5, 0.1222], ["Ga", "2b", 0, 0, 0.5]], "relaxed_in": "r²SCAN", "before_relaxation": {"source": "a calculated one from the Alexandria database", "space_group": "I4/mmm", "cell": {"a": 4.089, "c": 14.289}, "sites": [["Mn", "2a", 0, 0, 0], ["Mn", "4e", 0, 0, 0.2509], ["Pd", "8g", 0, 0.5, 0.1222], ["Ga", "2b", 0, 0, 0.5]]}}, "values": {"formation_energy_eV_per_atom": -0.556, "energy_above_hull_meV_per_atom": 17, "cohesive_energy_eV_per_atom": 4.17, "band_gap_eV": 0.0, "states_at_fermi_level_per_eV_per_atom": 0.3, "unenhanced_sommerfeld_coefficient_mJ_per_K2_per_mol_of_atoms": 0.7, "density_g_per_cm3": 9.32, "volume_Å3_per_atom": 14.71, "magnetic_order": "ferrimagnetic", "kind_of_order_is_decided_in_this_method": false, "net_moment_μB_per_formula_unit": 4.61, "dimensions_of_bonding": 3, "is_polar": false, "nearest_neighbours_Å": {"Mn–Pd": 2.68, "Pd–Ga": 2.68}, "neighbours": {"Mn1": "8 Pd at 2.68 Å and 4 Ga at 2.85 Å [cuboctahedron]", "Mn2": "8 Pd (4 at 2.73 and 4 at 2.74 Å) and 4 Mn at 2.85 Å [cuboctahedron]", "Pd": "6 Mn (2 at 2.68, 2 at 2.73 and 2 at 2.74 Å), 2 Ga at 2.68 Å and 4 Pd at 2.85 Å [cuboctahedron]", "Ga": "8 Pd at 2.68 Å and 4 Mn at 2.85 Å [cuboctahedron]"}, "lowest_mixture_of_other_formulas": [{"formula": "MnPd", "space_group": "P4/mmm", "share_of_atoms": 0.75, "formation_energy_eV_per_atom": -0.544, "structure_is_from": "the Materials Project"}, {"formula": "PdGa", "space_group": "P2_13", "share_of_atoms": 0.25, "formation_energy_eV_per_atom": -0.656, "structure_is_from": "the Materials Project"}], "energy_above_that_mixture_meV_per_atom": 17}, "notes_on_the_results": {"notes": ["The formation energy is relative to antiferromagnetic δ-Mn (lower in r²SCAN than its usual form), fcc Pd (ferromagnetic in r²SCAN, unlike the real metal; the moments lower that metal by about 10 meV per Pd atom) and α-Ga.", "The magnetic order is undecided, since most of the net moment is that of Mn spins, alone or in chains or layers, on which the other spins' couplings largely cancel, and no order was obtained that differs only in that these alternate.", "In its magnetic order, a distortion shifts atoms by up to 0.02 Å, which is averaged out in the structure that is given.", "Its electrons could fill whole bands, but these overlap the next by at least 1.57 eV."]}, "run_times": {"relaxation_and_ground_state": ["The learned potential PET-OMat, first guess at the structure, which DFT may not use (8 atoms): 11 s on 4 vCPUs (AMD EPYC).", "r²SCAN single point, 17 runs (spin-polarised): from 9 s (8 atoms, 72 k-points) to 29 s (8 atoms, 784 k-points) on 4 vCPUs (AMD EPYC), summing to 5.0 min.", "r²SCAN single point, 6 runs (16 atoms, spin-polarised): from 11 s (200 k-points, light settings) to 24 s (288 k-points, light settings) on 16 vCPUs (AMD EPYC), summing to 92 s.", "r²SCAN relaxation, 6 runs (spin-polarised): from 15 s (8 atoms, 400 k-points, 7 steps) to 41 s (16 atoms, 160 k-points, 12 steps) on 16 vCPUs (AMD EPYC), summing to 2.2 min.", "r²SCAN single point with band energies (8 atoms, 784 k-points, bands at 172 k-points, spin-polarised): 29 s on 16 vCPUs (AMD EPYC).", "Together these used 88 vCPU-minutes."]}}